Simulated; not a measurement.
{"formula": "NiPt5", "space_group": "C2/m", "property": "band gap", "method": {"name": "HSE06, without phonons or spin–orbit coupling", "program": "dft", "known_error": "In our tests HSE06 closed several narrow gaps, of up to 0.3 eV, and an optical one of 0.75 eV. A zero can also be false where the real crystal has a lower symmetry."}, "notes": ["The remaining notes are on the crystal's structure and ground state.", "r²SCAN can give a metal moments that are too large, or that the real one lacks, and can choose the wrong order."], "caution": "The crystal's structure or ground state is in some doubt; see the notes after the results.", "values": {"band_gap_eV": 0.0}, "structure": {"cell": {"a": 12.042, "b": 2.758, "c": 5.493, "beta": 103.8}, "sites": [["Ni", "2a", 0, 0, 0], ["Pt", "2c", 0, 0, 0.5], ["Pt", "4i", 0.3339, 0, 0.1669], ["Pt", "4i", 0.3417, 0, 0.6783]], "relaxed_in": "r²SCAN", "starting_structure": "a calculated one from the Alexandria database"}, "ground_state": {"method": "r²SCAN", "program": "dft", "energy_above_hull_meV_per_atom": 2, "band_gap_eV": 0.0, "band_gap_with_spin_orbit_eV": 0.0, "magnetic_order": "ferromagnetic", "kind_of_order_is_decided_in_this_method": false}, "notes_on_the_results": {"notes": ["Neither spin has a gap at the Fermi level in HSE06.", "The remaining notes are on the crystal's structure and ground state.", "The magnetic order is undecided, since the lowest states are too close to rank with confidence."]}, "run_times": {"this_property": ["HSE06 single point with band energies (6 atoms, 200 k-points, bands at 12 k-points, spin-polarised): 8.6 min on 16 vCPUs (AMD EPYC).", "HSE06 single point (6 atoms, 200 k-points, spin-polarised): 4.0 min on 16 vCPUs (AMD EPYC).", "Together these used 3.4 vCPU-hours."]}}